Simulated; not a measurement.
{"formula": "Mg2(SO3)(SO4)", "space_group": "P-1", "property": "electric field gradients and quadrupole couplings", "method": {"name": "r²SCAN", "program": "dft", "known_error": "In our tests on 74 crystals, 83 quadrupole couplings of various elements lay typically 10% from the measured ones, and within 25% four times in five, though small ones can be far off."}, "notes": ["The gradients are for atoms at rest. Vzz is the tensor's principal value of largest size. A coupling is the size of eQVzz/h, for the isotope's tabulated quadrupole moment Q (Stone, IAEA, INDC(NDS)-0833, 2021). A site's number counts its element's sites in the structure's order.", "The remaining notes are on the crystal's structure and ground state.", "The gap in r²SCAN is typically 20 to 30% too narrow, by our tests."], "caution": "Some of these results are doubtful; see the notes after them.", "values": {"sites": {"Mg1": {"Vzz_1e21_V_per_m2": 1.45, "asymmetry": 0.52, "Vzz_axis": "at 87° to its shortest bond (to O)", "isotope": "25Mg", "quadrupole_coupling_size_MHz": 6.99, "highest_NQR_line_MHz": 2.0}, "Mg2": {"Vzz_1e21_V_per_m2": 1.46, "asymmetry": 0.36, "Vzz_axis": "at 70° to its shortest bond (to O)", "isotope": "25Mg", "quadrupole_coupling_size_MHz": 7.02, "highest_NQR_line_MHz": 2.06}, "S1": {"Vzz_1e21_V_per_m2": -2.79, "asymmetry": 0.82, "isotope": "33S", "quadrupole_coupling_size_MHz": 4.67, "highest_NQR_line_MHz": 2.58}, "S2": {"Vzz_1e21_V_per_m2": -22.4, "asymmetry": 0.12, "isotope": "33S", "quadrupole_coupling_size_MHz": 37.6, "highest_NQR_line_MHz": 18.8}, "O1": {"Vzz_1e21_V_per_m2": 14.3, "asymmetry": 0.21, "isotope": "17O", "quadrupole_coupling_size_MHz": 8.84, "highest_NQR_line_MHz": 2.63}, "O2": {"Vzz_1e21_V_per_m2": 14.0, "asymmetry": 0.12, "isotope": "17O", "quadrupole_coupling_size_MHz": 8.67, "highest_NQR_line_MHz": 2.59}, "O3": {"Vzz_1e21_V_per_m2": 13.8, "asymmetry": 0.09, "isotope": "17O", "quadrupole_coupling_size_MHz": 8.57, "highest_NQR_line_MHz": 2.57}, "O4": {"Vzz_1e21_V_per_m2": 13.0, "asymmetry": 0.2, "isotope": "17O", "quadrupole_coupling_size_MHz": 8.06, "highest_NQR_line_MHz": 2.4}, "O5": {"Vzz_1e21_V_per_m2": 12.9, "asymmetry": 0.19, "isotope": "17O", "quadrupole_coupling_size_MHz": 8.0, "highest_NQR_line_MHz": 2.38}, "O6": {"Vzz_1e21_V_per_m2": 12.9, "asymmetry": 0.22, "isotope": "17O", "quadrupole_coupling_size_MHz": 7.97, "highest_NQR_line_MHz": 2.37}, "O7": {"Vzz_1e21_V_per_m2": 13.3, "asymmetry": 0.26, "isotope": "17O", "quadrupole_coupling_size_MHz": 8.26, "highest_NQR_line_MHz": 2.45}}}, "structure": {"cell": {"a": 5.716, "b": 5.806, "c": 9.265, "alpha": 71.92, "beta": 75.38, "gamma": 85.49}, "sites": [["Mg", "2i", 0.0934, 0.225, 0.0274], ["Mg", "2i", 0.2569, 0.1414, 0.4999], ["S", "2i", 0.0055, 0.5496, 0.6894], ["S", "2i", 0.4729, 0.034, 0.8039], ["O", "2i", 0.036, 0.5242, 0.8509], ["O", "2i", 0.0678, 0.8051, 0.5897], ["O", "2i", 0.1693, 0.376, 0.6302], ["O", "2i", 0.2054, 0.9779, 0.902], ["O", "2i", 0.2446, 0.4818, 0.3096], ["O", "2i", 0.3783, 0.1673, 0.1156], ["O", "2i", 0.4742, 0.9777, 0.6498]], "relaxed_in": "r²SCAN", "starting_structure": "a calculated one from the Alexandria database"}, "ground_state": {"method": "r²SCAN", "program": "dft", "energy_above_hull_meV_per_atom": 104, "magnetic_order": "none"}, "notes_on_the_results": {"notes": ["Where the asymmetry is near 1, Vzz's sign and axis say little."]}, "run_times": {"this_property": ["r²SCAN single point with electric field gradients (22 atoms, 168 k-points): 13 s on 16 vCPUs (AMD EPYC)."]}}